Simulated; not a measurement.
{"formula": "W3Te4", "space_group": "R-3", "property": "relaxed structure and formation energy", "method": {"name": "r²SCAN+rVV10", "program": "our DFT code", "known_error": "On compounds with a large volume per atom in our tests, it missed measured formation enthalpies by 0.06 eV per atom and volumes by 1.7% on average. Its competing phases and elements may have used one too. Put on one zero, their energies agreed within 0.13 meV per atom in nine of ten, but about one magnetic run in fifty ended in another state."}, "notes": ["A learned potential took the relaxation's first steps, and DFT finished it. No distortion of lower symmetry was looked for, except any that an order of spins or orbitals brings, so the crystal may be unstable against one.", "The values with spin–orbit coupling rest on a further run, with no atom moved. All the others leave it out. In our tests on six compounds, our DFT code and VASP differed by 0.01 eV per atom on average in the coupling's effect on the formation energy.", "The hull is built from a list of measured and predicted phases of these elements, in the same method. Most of those were relaxed by a learned potential and then loosely by DFT, which in a few left the potential's cell as it was.", "In our tests the cohesive energies of 22 transition metals missed by 0.4 eV per atom on average, and a compound carries its elements' errors in proportion.", "The states at the Fermi level are averaged over about 0.1 eV.", "A label such as Te1 counts that element's sites, in the structure's order.", "The formation energy is relative to bcc W and trigonal Te.", "Our list of phases has no other structure of this formula, so none was compared."], "structure": {"cell": {"a": 10.297, "c": 11.748}, "sites": [["W", "18f", 0.0145, 0.1561, 0.4032], ["Te", "6c", 0, 0, 0.2087], ["Te", "18f", 0.0035, 0.3695, 0.2535]], "relaxed_in": "r²SCAN+rVV10", "before_relaxation": {"source": "a guess, made by putting other elements into another crystal's structure, and relaxing or resizing it with learned potentials", "space_group": "R-3", "cell": {"a": 10.377, "c": 11.868}, "sites": [["W", "18f", 0.0077, 0.152, 0.4046], ["Te", "6c", 0, 0, 0.2113], ["Te", "18f", 0.0084, 0.3682, 0.2539]]}}, "values": {"formation_energy_eV_per_atom": -0.055, "energy_above_hull_meV_per_atom": 43, "cohesive_energy_eV_per_atom": 5.08, "band_gap_eV": 0.0, "states_at_fermi_level_per_eV_per_atom": 0.33, "unenhanced_sommerfeld_coefficient_mJ_per_K2_per_mol_of_atoms": 0.78, "density_g_per_cm3": 9.81, "volume_Å3_per_atom": 25.69, "magnetic_order": "none", "formation_energy_with_spin_orbit_eV_per_atom": -0.043, "band_gap_with_spin_orbit_eV": 0.0, "states_at_fermi_level_with_spin_orbit_per_eV_per_atom": 0.34, "dimensions_of_bonding": 3, "is_polar": false, "nearest_neighbours_Å": {"W–W": 2.66, "W–Te": 2.75}, "neighbours": {"W": "4 W (2 at 2.66 and 2 at 2.74 Å) and 5 Te at 2.75 to 2.86 Å", "Te1": "3 W at 2.75 Å", "Te2": "4 W at 2.75 to 2.86 Å"}, "lowest_mixture_of_other_formulas": [{"formula": "WTe2", "space_group": "Pmn2_1", "share_of_atoms": 0.857, "formation_energy_eV_per_atom": -0.115, "structure_is_from": "the Materials Project"}, {"formula": "W", "share_of_atoms": 0.143}], "energy_above_that_mixture_meV_per_atom": 43}, "notes_on_the_results": {"notes": ["Through its 5 Te, W shares edges with 5 W, and corners with 4 W (W–Te–W 126 to 132°).", "The relaxed crystal is itself among the listed phases, one built by analogy with a form of Mo₃Te₄.", "No lower state came from starting with parallel spins.", "With spin–orbit coupling it has no gap, as the last band that the electrons could fill and the next overlap by at least 0.02 eV. Without it there is none, as they overlap by at least 0.04 eV. The two overlaps come from different k-points, so a change in them needn't all be the coupling's. With so many states at the Fermi level, that doesn't mean that it is near a gap."]}, "run_times": {"relaxation_and_ground_state": ["The learned potential PET-MAD, first guess at the structure, which DFT may not use (14 atoms): 17 s on 4 vCPUs (AMD EPYC).", "Our DFT code, r²SCAN+rVV10 single point (14 atoms, 32 k-points, spin-polarised): 20 s on 4 vCPUs (AMD EPYC).", "Our DFT code, r²SCAN+rVV10 single point, 4 runs (14 atoms): from 7 s (108 k-points, light settings) to 16 s (250 k-points) on 16 vCPUs (AMD EPYC), summing to 45 s.", "Our DFT code, r²SCAN+rVV10 relaxation, 2 runs (14 atoms): 16 s (54 k-points, 6 steps) and 16 s (112 k-points, 5 steps) on 16 vCPUs (AMD EPYC).", "Our DFT code, r²SCAN+rVV10 single point with band energies (14 atoms, 128 k-points, bands at 112 k-points): 20 s on 16 vCPUs (AMD EPYC).", "Our DFT code, r²SCAN+rVV10 single point with density of states (14 atoms, 54 k-points, 432-point k-mesh for the density of states): 17 s on 16 vCPUs (AMD EPYC).", "Our DFT code, r²SCAN+rVV10+SOC single point with density of states (14 atoms, 54 k-points, 432-point k-mesh for the density of states): 4.8 min on 16 vCPUs (AMD EPYC).", "Our DFT code, r²SCAN+rVV10+SOC single point with band energies (14 atoms, 54 k-points, bands at 12 k-points): 21 s on 16 vCPUs (AMD EPYC).", "Together these used 1.9 vCPU-hours."]}}